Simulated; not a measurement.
{"formula": "Nb3VRu2", "space_group": "Cmmm", "property": "relaxed structure and formation energy", "method": {"name": "r²SCAN", "program": "dft", "known_error": "On alloys and other crystals with few anions or none in our tests, it missed measured formation enthalpies by 0.05 eV per atom and volumes by 1.5% on average. Its competing phases and elements may have used any of our builds. Put on one zero, their energies agreed within 0.13 meV per atom in nine of ten, but about one magnetic run in fifty ended in another state."}, "notes": ["A learned potential took the relaxation's first steps, and DFT finished it. No distortion of lower symmetry was looked for, except any that an order of spins or orbitals brings, so the crystal may be unstable against one.", "The hull is built from a list of measured and predicted phases of these elements, in the same method. Most of those were relaxed by a learned potential and then loosely by DFT, which in a few left the potential's cell as it was.", "In our tests the cohesive energies of 22 transition metals missed by 0.4 eV per atom on average, and a compound carries its elements' errors in proportion.", "The states at the Fermi level are averaged over about 0.1 eV.", "A label such as Nb1 counts that element's sites, in the structure's order.", "The formation energy is relative to bcc Nb, bcc V and hcp Ru.", "Our list of phases has no other structure of this formula, so none was compared."], "structure": {"cell": {"a": 4.463, "b": 13.418, "c": 3.136}, "sites": [["Nb", "2a", 0, 0, 0], ["Nb", "4i", 0, 0.3373, 0], ["V", "2c", 0.5, 0, 0.5], ["Ru", "4j", 0, 0.1684, 0.5]], "relaxed_in": "r²SCAN", "before_relaxation": {"source": "a calculated one from the Alexandria database", "space_group": "Cmmm", "cell": {"a": 4.498, "b": 13.5, "c": 3.156}, "sites": [["Nb", "2a", 0, 0, 0], ["Nb", "4i", 0, 0.3375, 0], ["V", "2c", 0.5, 0, 0.5], ["Ru", "4j", 0, 0.1684, 0.5]]}}, "values": {"formation_energy_eV_per_atom": -0.284, "energy_above_hull_meV_per_atom": 16, "cohesive_energy_eV_per_atom": 6.38, "band_gap_eV": 0.0, "states_at_fermi_level_per_eV_per_atom": 0.43, "unenhanced_sommerfeld_coefficient_mJ_per_K2_per_mol_of_atoms": 1.01, "density_g_per_cm3": 9.41, "volume_Å3_per_atom": 15.65, "magnetic_order": "none", "dimensions_of_bonding": 3, "is_polar": false, "nearest_neighbours_Å": {"Nb–V": 2.69, "Nb–Ru": 2.73}, "neighbours": {"Nb1": "4 V at 2.73 Å, 4 Ru at 2.75 Å and 6 Nb (4 at 3.12 and 2 at 3.14 Å)", "Nb2": "2 V at 2.69 Å, 6 Ru (4 at 2.73 and 2 at 2.76 Å) and 6 Nb (2 at 3.12, 2 at 3.14 and 2 at 3.23 Å)", "V": "8 Nb (4 at 2.69 and 4 at 2.73 Å), 2 V at 3.14 Å and 4 Ru at 3.18 Å", "Ru": "8 Nb (4 at 2.73, 2 at 2.75 and 2 at 2.76 Å), 4 Ru (2 at 3.13 and 2 at 3.14 Å) and 2 V at 3.18 Å"}, "lowest_mixture_of_other_formulas": [{"formula": "Nb2Ru", "space_group": "P-3m1", "share_of_atoms": 0.75, "formation_energy_eV_per_atom": -0.275, "structure_is_from": "OQMD"}, {"formula": "V2Ru", "space_group": "I4/mmm", "share_of_atoms": 0.25, "formation_energy_eV_per_atom": -0.374, "structure_is_from": "OQMD"}], "energy_above_that_mixture_meV_per_atom": 16}, "notes_on_the_results": {"notes": ["No lower state came from starting with parallel or opposed spins."]}, "run_times": {"relaxation_and_ground_state": ["The learned potential PET-OMat, first guess at the structure, which DFT may not use (6 atoms): 8 s on 4 vCPUs (AMD EPYC).", "r²SCAN single point, 10 runs: from 7 s (6 atoms, 336 k-points, light settings) to 28 s (12 atoms, 162 k-points, spin-polarised, light settings) on 4 vCPUs (AMD EPYC), summing to 2.5 min.", "r²SCAN single point, 2 runs (12 atoms, spin-polarised, light settings): 12 s (192 k-points) and 13 s (168 k-points) on 16 vCPUs (AMD EPYC).", "r²SCAN relaxation (6 atoms, 384 k-points, 5 steps): 18 s on 4 vCPUs (AMD EPYC).", "r²SCAN single point with band energies (6 atoms, 486 k-points, bands at 367 k-points): 8 s on 16 vCPUs (AMD EPYC).", "Together these used 20 vCPU-minutes."]}}